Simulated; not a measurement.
{"formula": "HfTa6Sn6", "space_group": "P6/mmm", "property": "Mössbauer parameters", "of": {"nucleus": "119Sn"}, "method": {"name": "r²SCAN", "program": "dft", "known_error": "In our tests its isomer shifts missed 27 measured ones by 0.12 mm/s on average, and its splittings were typically a quarter off, and too large for tin(II)."}, "notes": ["The parameters are for atoms at rest. Velocities are for the γ ray of 23.87 keV. The splitting has the sign of eQVzz, for the excited level's tabulated quadrupole moment Q of −132 mb (Stone, IAEA, INDC(NDS)-0833, 2021). A site's number counts its element's sites in the structure's order.", "The isomer shift is against CaSnO₃ or SnO₂, from the density at the nucleus by a straight line that is fitted to the measured shifts of 27 sites. How well it ranks similar crystals hasn't been tested.", "Spin–orbit coupling is left out, which can move the gradients at and beside Hf, Ta and Sn. In our tests it moved some heavy elements' by next to nothing, and Bi's in Bi₂Se₃ by over half.", "The remaining notes are on the crystal's structure and ground state.", "r²SCAN puts grey tin, the reference for Sn, about 0.1 eV per atom too far below white tin, the metal (against the real difference in Mehl et al., arXiv:2010.07168). So a metal's formation energy can be about 0.1 eV too high for each Sn atom, as our fit to measured intermetallics also finds, with a wide scatter. That changes its energy above the hull only where elemental Sn is a competing phase."], "structure": {"cell": {"a": 5.703, "c": 9.556}, "sites": [["Hf", "1a", 0, 0, 0], ["Ta", "6i", 0.5, 0, 0.2477], ["Sn", "2c", "1/3", "2/3", 0], ["Sn", "2d", "1/3", "2/3", 0.5], ["Sn", "2e", 0, 0, 0.3231]], "relaxed_in": "r²SCAN", "starting_structure": "a guess, made by putting other elements into another crystal's structure, and relaxing or resizing it with learned potentials"}, "values": {"sites": {"Sn1": {"isomer_shift_mm_per_s": 1.58, "quadrupole_splitting_mm_per_s": 1.68, "Vzz_1e21_V_per_m2": -20.2, "asymmetry": 0, "Vzz_axis": "along c"}, "Sn2": {"isomer_shift_mm_per_s": 1.81, "quadrupole_splitting_mm_per_s": 1.85, "Vzz_1e21_V_per_m2": -22.3, "asymmetry": 0, "Vzz_axis": "along c"}, "Sn3": {"isomer_shift_mm_per_s": 1.66, "quadrupole_splitting_mm_per_s": -1.41, "Vzz_1e21_V_per_m2": 17.0, "asymmetry": 0, "Vzz_axis": "along c (towards a neighbouring Hf)"}}, "mean_isomer_shift_mm_per_s": 1.68}, "ground_state": {"method": "r²SCAN", "program": "dft", "energy_above_hull_meV_per_atom": 1, "magnetic_order": "none"}, "notes_on_the_results": {"notes": ["By Löwdin's projections, Sn1's valence shell holds 1.29 s and 3.00 p electrons, of which the p orbital along the axis of Vzz holds 1.10 electrons, and the two across it 0.95 each on average; Sn2's valence shell holds 1.35 s and 2.75 p electrons, of which the p orbital along the axis of Vzz holds 1.07 electrons, and the two across it 0.84 each on average; Sn3's valence shell holds 1.35 s and 2.93 p electrons, of which the p orbital along the axis of Vzz holds 0.88 electrons, and the two across it 1.02 each on average. These counts move charge from anions to cations, so they compare only between sites with like neighbours, and to about 0.03 electron. In our tests such counts followed large changes of a gradient, but not always those of about 10%. In a few test crystals an s electron was worth about +3.6 mm/s of shift, and a p electron −0.4.", "The remaining notes are on the crystal's structure and ground state.", "Spin–orbit coupling takes the ground state's density of states at the Fermi level from 0.39 to 0.29 per eV per atom."]}, "run_times": {"this_property": ["r²SCAN single point with electric field gradients (13 atoms, 847 k-points): 12 s on 16 vCPUs (AMD EPYC).", "r²SCAN single point with electric field gradients (13 atoms, 486 k-points): 30 s on 4 vCPUs (AMD EPYC).", "r²SCAN single point (13 atoms, 486 k-points): 42 s on 4 vCPUs (AMD EPYC).", "Together these used 8.0 vCPU-minutes."]}}